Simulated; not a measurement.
{"formula": "Ba2ScSbO6", "space_group": "Fm-3m", "property": "point defect", "of": {"defect": "Ba vacancy"}, "method": {"name": "HSE06 supercell at one k-point, with the atoms held where r²SCAN left them after a search in PBEsol, and corrected for its size", "program": "VASP 6.6.1, with our DFT code for the band gap and the permittivities, and pydefect 0.10.1 for the correction", "known_error": "This sort of defect wasn't checked systematically, but donors' levels deeper than 0.1 eV were 0.3 eV from measured ones on average, and anion vacancies' 0.5 eV; it binds localised holes less deeply than our study in r²SCAN, by up to 2 eV in the widest gaps."}, "notes": ["VASP then ran HSE06 on four of the defect's structures and on the perfect cell, with the atoms held. Those are the states that were stable in r²SCAN or might become so, and the hybrid hasn't tested any other charge. The valence-band top is the perfect cell's highest level, moved by r²SCAN's step from its k-point to the true top, and the gap of 5.3 eV is HSE06's by our DFT code. These values leave out spin–orbit coupling, which hardly changes the ground state's gap.", "At a charge of 0 or above, the vacancy's holes can bond the anions around it in many ways. So further starting structures brought those anions together, or moved one towards the empty site. The most promising new structures, if any, were also relaxed in r²SCAN, and count where it finds them clearly lower. A still lower one isn't ruled out.", "Only the nearest neighbours are listed, so longer bonds may be left out.", "The remaining notes are on the crystal's structure and ground state.", "The gap in r²SCAN is typically 20 to 30% too narrow, by our tests."], "caution": "Some of these results are doubtful; see the notes after them.", "structure": {"cell": {"a": 8.221}, "sites": [["Ba", "8c", 0.25, 0.25, 0.25], ["Sc", "4a", 0, 0, 0], ["Sb", "4b", 0.5, 0.5, 0.5], ["O", "24e", 0.257, 0, 0]], "relaxed_in": "r²SCAN", "starting_structure": "a calculated one from the Materials Cloud three-dimensional crystals database, as copied in the data set Massive Atomic Diversity"}, "values": {"host_band_gap_eV": 5.34, "stable_charges": null, "transition_levels": [{"charges": "+2/-1", "above_valence_band_eV": null, "below_conduction_band_eV": null}, {"charges": "-1/-2", "above_valence_band_eV": null, "below_conduction_band_eV": null}]}, "ground_state": {"method": "r²SCAN", "program": "our DFT code", "energy_above_hull_meV_per_atom": 0, "magnetic_order": "none"}, "notes_on_the_results": {"notes": ["Charges from +2 to −2 were calculated, in a supercell of 60 atoms whose images lie 10.1 Å apart. There, at one mean-value k-point, away from Γ, VASP relaxed 22 defect structures with PBEsol, and then, with r²SCAN, the best at each charge that the defect held. A relaxation stops, often at its first step in the second functional, once it is predicted to gain under 4 meV more in the first or 8 meV in the second, and that gain is counted. One that runs out of steps may have up to 50 meV left. The size correction (after Kumagai and Oba) uses a static permittivity of 20.", "As the Fermi level rises through the gap, the defect's charge seems to go from +2 to −1, then −2. (+2/−1) isn't settled: at a charge of −1, the study in r²SCAN, with self-interaction taken out, traps its hole, and the hybrid binds it less than that study does, and by under 0.6 eV if at all, on a structure from that study. The charge of +2 may not be stable at all, since the state at a charge of −1 may lie lower. (−1/−2) isn't settled: at a charge of −1, the study in r²SCAN, with self-interaction taken out, traps its hole, and the hybrid binds it less than that study does, and by under 0.6 eV if at all, on a structure from that study. Whatever that state's energy, the charges 0 and −2 cross 0.28 eV above the valence-band top and 5.07 eV below the conduction-band bottom.", "Counting from the valence-band top, the study from r²SCAN's energies, in the same gap, has (+2/0) not settled; (0/−1) not settled; (−1/−2) at 0.76 eV. That study's energy at a charge of −1 isn't plain r²SCAN's, whose self-interaction tends to spread a carrier. The trapped hole's energy is taken from its orbital, as calculated in the same structure without that carrier. Not all of that study's levels are settled.", "At a charge of −2, its 12 nearest O (at first 2.91 Å away) move about 0.1 Å outwards. At a charge of +2, one O atom nearby moves 2.3 Å towards the site, and then has 2 O at 1.47 Å.", "At a charge of +2, HSE06 leaves a force of 1.2 eV/Å, net of any in the perfect cell, on an atom, so that state might gain up to some tenths of an eV by relaxing. With self-interaction taken out, the study in r²SCAN traps a hole 0.76 eV from the valence-band top, at a charge of −1. Methods can differ by half an eV or more on such a carrier, even on one structure.", "These further numbers aren't settled. A state at a charge of −1 isn't counted, since a carrier is bound less than in r²SCAN with its self-interaction taken out. If it is counted, then by HSE06's own states, at +2, 0, −1 and −2, (+2/−1) lies 0.26 eV above the valence-band top, and (−1/−2) lies 0.45 eV above the valence-band top.", "HSE06 often makes so wide a gap too narrow, by a few tenths of an eV or, in the widest, by over 2 eV, so levels may lie further from one edge or both than is given, and one just inside the true gap may be missed."]}, "run_times": {"this_property": ["Our DFT code, HSE06 single point (10 atoms, 4×4×4 k-mesh): 12 s on 16 vCPUs (Intel Xeon).", "Our DFT code, r²SCAN single point with band energies (10 atoms, 5×5×5 k-mesh, bands at 4 k-points): 8 s on 4 vCPUs (Intel Xeon).", "Our DFT code, r²SCAN DFPT Γ-point phonons, permittivity and Born charges with their ground state (10 atoms, 4×4×4 k-mesh, further k-points of its own for the field's response): 37 s on 4 vCPUs (AMD EPYC).", "pydefect, finite-size charge corrections, 29 runs: 2 to 6 s each on 4 vCPUs, summing to 96 s.", "Its runs, timed or not, include those on the perfect crystal, and the semilocal search for the defect's structures."]}}